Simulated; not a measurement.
{"material": "amorphous SiO₂/largely crystalline HfO₂ with an oxide layer of 50% Ge and 50% Mo", "family": "dipole layers between amorphous silica and largely crystalline hafnia", "design": {"dopant": "Mo", "codopant": "Ge", "share": 50}, "added_cations_1e14_per_cm2": {"Ge": 3.63, "Mo": 3.63}, "method": "Learned potentials made this structure. NEP89 quenched the two films, and PET-MAD relaxed them, and then, with every mass set to 25 u, melted the middle of the stack at 5000 K, held it at 3200 K for 4.5 ps, cooled it to 1400 K in 9 ps and then to 100 K, and relaxed it. r²SCAN at 500 eV (PAW, Γ point, dipole correction) then relaxed it for up to 12 steps, towards 0.12 eV/Å. Atoms tagged 0 stayed where the potentials put them, and those tagged 2 moved as one body. The undoped stacks' and crystalline oxides' values were calculated beforehand in the DFT code, with the same PAW files. A threshold shift is the vacuum step of a blank, which is the same stack with a layer of HfO₂, less this stack's.", "check_against_measurements": "This method missed its check: for six elements, differences between mean shifts were 0.32 V off, where 0.25 was allowed and predicting no change gives 0.44. That supports a large change's direction, and not its size. The other quantities are unchecked. No measured shift was compared for Ge. No measured shift was compared for Mo.", "limits": "There is no silicon channel, gate metal or fixed charge, and the layer was put at the interface by hand. The potentials have no explicit long-range electrostatics. PET-MAD's energies favour large dipoles more than r²SCAN's do, so it probably exaggerates differences between layers. The slab's free faces can set its gap. The melt's height is fixed by an assumed volume for each oxide, which the added thickness mostly repeats.", "note": "This is one small glass. Its step scatters from glass to glass by 0.6 to 1.2 V, depending on the layer, so only the mean of many is a prediction. A state's shares are as the DFT code divides it among the atoms, and another division would give other shares.", "zero_of_the_shifts": "The blank only adds HfO₂ to HfO₂, which should shift nothing, yet its vacuum step lies 0.26 ± 0.05 V from that of the stack with no layer, for an unknown cause. So the zero of these shifts is unsure by about that much, and those from the blank were mostly more negative than the measured ones.", "threshold_shift_of_all_cells_V": {"mean": -0.362, "standard_error": 0.067, "cells": 127, "mean_from_the_stack_with_no_layer": -0.097}, "r2SCAN": {"vacuum_step_hafnia_less_silica_eV": -0.432, "slab_gap_eV": 2.953, "highest_filled_state_shares": {"O": 0.96, "Si": 0.0, "Hf": 0.04, "Ge": 0.0, "Mo": 0.0}, "lowest_empty_state_shares": {"O": 0.41, "Si": 0.01, "Hf": 0.03, "Ge": 0.03, "Mo": 0.53}, "threshold_shift_V": -0.115, "largest_force_left_eV_per_angstrom": 0.105, "dopants": {"Ge": {"effective_coordination_number": 3.97, "oxygen_bond_angstrom": 1.746, "share_of_its_oxygens_on_Si": 0.29, "share_of_its_oxygens_on_Hf": 0.43}, "Mo": {"effective_coordination_number": 3.77, "oxygen_bond_angstrom": 1.762, "share_of_its_oxygens_on_Si": 0.12, "share_of_its_oxygens_on_Hf": 0.5}}, "Si_O_Si_bridges": 45, "oxygens_on_one_Si": 6, "O_O_bonds": 0}, "structure_from_the_learned_potentials": {"cell_angstrom": [10.5, 10.5, 30.0], "elements": "O O Si Si O O O O O Si O O O Si Si Si O O Si O Si O O Si O Si O Si O O O O O O O Si Si O Si O Si Si Si O O O Si Si O Si O O O O Si O O Si O O O O O O Si O O O O O Si O Hf O O O O Hf Hf Hf O O O O O Hf O Hf O Hf O O O O Hf Hf O O Hf O O O Hf Hf Hf O O O O Hf O O Hf O O Hf Hf O O O O O O O O Hf O Hf O O O O Hf O O O Hf Hf O Hf O O Hf O O O O Ge O Mo O O Mo O O O O O Ge O Mo O O O O O Mo Ge O O Ge O", "tags": "0101110001010011111010110011101101100000001000010100000110111011010100112212122211112121211122221212111212221122211211221221111211121221222112121111111111111111111111111111", "positions_angstrom": [[4.548, 9.423, 6.244], [9.89, 3.483, 9.301], [1.286, 8.733, 8.853], [0.416, 2.308, 9.806], [1.064, 0.004, 12.726], [4.27, 10.208, 9.621], [8.358, 1.677, 8.414], [8.595, 7.397, 7.707], [8.01, 4.345, 7.519], [4.304, 6.436, 10.26], [7.079, 8.586, 5.754], [10.203, 1.12, 10.627], [4.397, 6.359, 8.631], [4.321, 5.8, 7.134], [8.039, 9.087, 11.211], [5.107, 9.543, 10.866], [8.859, 8.686, 9.875], [7.814, 4.285, 11.414], [9.027, 5.413, 11.47], [0.946, 1.65, 8.396], [9.354, 7.348, 9.125], [2.76, 8.645, 8.165], [5.995, 1.558, 9.625], [1.97, 3.058, 12.443], [8.089, 6.135, 5.528], [7.242, 4.876, 6.174], [6.704, 9.769, 10.622], [4.392, 1.321, 9.471], [4.798, 0.089, 12.145], [6.336, 0.711, 5.272], [4.752, 7.936, 10.838], [2.721, 6.253, 10.676], [6.229, 2.314, 7.311], [6.123, 5.124, 13.162], [1.4, 7.029, 12.9], [0.662, 1.818, 6.785], [0.393, 9.435, 6.178], [3.767, 2.085, 8.246], [6.037, 2.273, 5.714], [2.039, 2.406, 6.209], [8.977, 3.139, 7.983], [6.831, 1.205, 8.312], [0.19, 10.269, 11.357], [0.237, 0.528, 5.879], [6.647, 10.227, 7.691], [4.456, 2.57, 5.573], [3.451, 2.866, 6.828], [4.468, 1.707, 12.141], [1.895, 8.942, 5.736], [1.631, 5.826, 11.818], [9.952, 2.892, 6.7], [6.951, 3.549, 5.202], [3.434, 4.455, 7.11], [9.718, 8.455, 5.585], [8.378, 7.651, 6.12], [3.751, 2.022, 10.728], [1.456, 2.894, 10.896], [3.227, 8.516, 6.591], [7.297, 2.681, 14.742], [0.164, 5.24, 11.389], [9.283, 9.757, 12.013], [3.613, 6.975, 6.264], [2.382, 4.604, 12.607], [5.254, 5.184, 10.781], [6.135, 9.835, 6.193], [8.743, 6.2, 10.077], [0.512, 7.299, 9.029], [4.568, 7.305, 17.04], [0.296, 9.447, 7.791], [5.799, 5.492, 6.568], [6.209, 4.291, 11.805], [1.164, 9.453, 10.32], [1.491, 0.123, 23.268], [5.326, 8.877, 22.789], [9.422, 7.147, 20.41], [0.123, 0.127, 24.741], [1.329, 7.074, 21.227], [9.328, 1.872, 24.368], [1.49, 7.123, 23.267], [9.328, 8.871, 24.371], [1.257, 1.793, 19.188], [3.998, 10.399, 20.674], [6.543, 0.156, 21.132], [7.642, 1.006, 16.997], [5.371, 7.126, 24.747], [5.703, 5.549, 17.515], [8.183, 0.122, 24.797], [5.262, 5.334, 20.656], [2.603, 1.873, 22.985], [10.362, 5.355, 20.558], [1.564, 5.72, 19.11], [9.622, 4.717, 18.747], [0.124, 7.126, 24.742], [8.183, 3.623, 24.795], [4.075, 8.872, 24.372], [6.74, 7.123, 23.273], [1.688, 0.735, 15.504], [0.076, 5.379, 22.784], [2.495, 0.224, 19.408], [7.851, 1.873, 22.985], [7.416, 6.927, 17.241], [6.739, 5.365, 19.283], [7.853, 3.624, 19.482], [1.49, 3.623, 23.268], [5.455, 8.892, 20.623], [8.182, 7.122, 24.798], [5.371, 0.125, 24.746], [7.852, 5.374, 22.984], [8.855, 8.136, 14.983], [5.113, 1.873, 20.671], [7.854, 8.872, 22.985], [5.372, 3.625, 24.747], [4.075, 5.372, 24.373], [1.248, 3.663, 20.95], [4.007, 3.674, 20.921], [4.076, 1.872, 24.374], [7.679, 0.283, 19.046], [6.306, 7.131, 21.209], [0.076, 8.877, 22.785], [5.325, 5.378, 22.79], [3.982, 7.283, 20.146], [0.123, 3.624, 24.74], [2.93, 3.624, 24.795], [0.727, 2.707, 13.457], [3.742, 1.866, 19.13], [10.351, 1.885, 20.602], [6.506, 3.643, 21.144], [6.74, 0.122, 23.274], [1.919, 3.726, 17.469], [6.508, 1.969, 19.25], [5.115, 4.795, 15.787], [2.931, 0.123, 24.796], [2.626, 3.56, 19.312], [0.076, 1.878, 22.783], [2.604, 8.873, 22.981], [1.495, 8.724, 19.297], [9.327, 5.373, 24.37], [6.739, 3.623, 23.273], [5.324, 1.878, 22.789], [0.392, 4.755, 17.055], [2.156, 8.229, 15.516], [2.93, 7.123, 24.794], [10.376, 8.818, 20.722], [2.603, 5.373, 22.983], [4.276, 4.941, 18.746], [3.788, 6.697, 14.084], [8.89, 6.094, 12.961], [2.068, 6.749, 14.504], [7.349, 8.127, 12.318], [3.737, 8.749, 16.358], [8.944, 9.307, 17.834], [10.205, 6.88, 17.162], [8.031, 2.577, 16.248], [5.702, 2.774, 12.162], [1.235, 5.569, 15.395], [9.2, 3.686, 21.021], [9.024, 1.989, 19.072], [3.201, 2.156, 13.07], [2.299, 7.188, 19.748], [9.709, 3.347, 16.198], [0.605, 1.02, 14.244], [6.358, 9.284, 18.939], [9.215, 10.395, 20.412], [6.489, 7.074, 14.756], [4.747, 9.559, 15.293], [9.523, 0.83, 14.847], [8.818, 7.868, 16.835], [7.882, 7.287, 13.737], [1.215, 0.13, 21.122], [3.321, 9.848, 17.694], [5.252, 5.85, 14.444], [7.186, 3.82, 17.316]]}, "structure_after_r2SCAN": {"cell_angstrom": [10.5, 10.5, 30.0], "elements": "O O Si Si O O O O O Si O O O Si Si Si O O Si O Si O O Si O Si O Si O O O O O O O Si Si O Si O Si Si Si O O O Si Si O Si O O O O Si O O Si O O O O O O Si O O O O O Si O Hf O O O O Hf Hf Hf O O O O O Hf O Hf O Hf O O O O Hf Hf O O Hf O O O Hf Hf Hf O O O O Hf O O Hf O O Hf Hf O O O O O O O O Hf O Hf O O O O Hf O O O Hf Hf O Hf O O Hf O O O O Ge O Mo O O Mo O O O O O Ge O Mo O O O O O Mo Ge O O Ge O", "tags": "0101110001010011111010110011101101100000001000010100000110111011010100112212122211112121211122221212111212221122211211221221111211121221222112121111111111111111111111111111", "positions_angstrom": [[4.548, 9.423, 6.244], [9.888, 3.467, 9.307], [1.286, 8.733, 8.853], [0.404, 2.282, 9.813], [1.135, -0.014, 12.692], [4.309, 10.184, 9.607], [8.358, 1.677, 8.414], [8.595, 7.397, 7.707], [8.01, 4.345, 7.519], [4.34, 6.41, 10.274], [7.079, 8.586, 5.754], [10.185, 1.079, 10.608], [4.397, 6.359, 8.631], [4.321, 5.8, 7.134], [8.068, 9.051, 11.256], [5.127, 9.516, 10.869], [8.854, 8.637, 9.906], [7.861, 4.234, 11.387], [9.078, 5.365, 11.456], [0.946, 1.65, 8.396], [9.358, 7.323, 9.128], [2.76, 8.645, 8.165], [5.998, 1.552, 9.623], [1.979, 3.011, 12.463], [8.089, 6.135, 5.528], [7.242, 4.876, 6.174], [6.73, 9.74, 10.681], [4.397, 1.3, 9.462], [4.789, 0.052, 12.14], [6.336, 0.711, 5.272], [4.784, 7.913, 10.833], [2.767, 6.224, 10.702], [6.229, 2.314, 7.311], [6.25, 4.971, 13.23], [1.523, 6.967, 12.984], [0.662, 1.818, 6.785], [0.393, 9.435, 6.178], [3.767, 2.085, 8.246], [6.037, 2.273, 5.714], [2.039, 2.406, 6.209], [8.977, 3.139, 7.983], [6.831, 1.205, 8.312], [0.212, 10.254, 11.361], [0.237, 0.528, 5.879], [6.647, 10.227, 7.691], [4.456, 2.57, 5.573], [3.451, 2.866, 6.828], [4.473, 1.669, 12.132], [1.895, 8.942, 5.736], [1.692, 5.793, 11.86], [9.952, 2.892, 6.7], [6.951, 3.549, 5.202], [3.434, 4.455, 7.11], [9.718, 8.455, 5.585], [8.378, 7.651, 6.12], [3.742, 1.978, 10.723], [1.439, 2.837, 10.925], [3.227, 8.516, 6.591], [7.594, 2.702, 14.835], [0.225, 5.244, 11.386], [9.325, 9.724, 12.032], [3.613, 6.975, 6.264], [2.425, 4.542, 12.606], [5.308, 5.185, 10.825], [6.135, 9.835, 6.193], [8.781, 6.143, 10.058], [0.512, 7.299, 9.029], [4.802, 7.286, 17.141], [0.296, 9.447, 7.791], [5.799, 5.492, 6.568], [6.264, 4.241, 11.818], [1.184, 9.447, 10.315], [1.823, 0.128, 23.416], [5.658, 8.882, 22.937], [9.751, 7.15, 20.607], [0.455, 0.131, 24.889], [1.679, 7.079, 21.372], [9.66, 1.877, 24.516], [1.822, 7.128, 23.415], [9.66, 8.876, 24.519], [1.575, 1.781, 19.326], [4.333, 10.389, 20.802], [6.886, 0.161, 21.267], [7.949, 1.054, 17.119], [5.703, 7.13, 24.895], [5.964, 5.537, 17.632], [8.515, 0.127, 24.945], [5.587, 5.346, 20.8], [2.935, 1.878, 23.133], [10.69, 5.366, 20.709], [1.867, 5.742, 19.246], [9.934, 4.735, 18.887], [0.456, 7.13, 24.89], [8.515, 3.628, 24.943], [4.407, 8.876, 24.52], [7.072, 7.128, 23.421], [1.91, 0.655, 15.477], [0.408, 5.383, 22.932], [2.824, 0.22, 19.554], [8.183, 1.878, 23.133], [7.643, 6.916, 17.292], [7.03, 5.373, 19.392], [8.172, 3.645, 19.631], [1.823, 3.628, 23.416], [5.798, 8.898, 20.77], [8.514, 7.127, 24.946], [5.703, 0.129, 24.894], [8.184, 5.379, 23.132], [9.038, 8.039, 14.997], [5.443, 1.879, 20.817], [8.186, 8.877, 23.133], [5.704, 3.629, 24.895], [4.407, 5.377, 24.521], [1.571, 3.664, 21.086], [4.33, 3.674, 21.066], [4.408, 1.876, 24.522], [7.994, 0.294, 19.156], [6.631, 7.128, 21.347], [0.408, 8.882, 22.933], [5.657, 5.382, 22.938], [4.31, 7.303, 20.268], [0.455, 3.629, 24.888], [3.262, 3.628, 24.943], [0.766, 2.673, 13.511], [4.061, 1.865, 19.286], [10.679, 1.89, 20.74], [6.833, 3.658, 21.285], [7.072, 0.127, 23.422], [2.205, 3.74, 17.617], [6.825, 1.984, 19.387], [5.326, 4.75, 15.926], [3.263, 0.127, 24.944], [2.945, 3.549, 19.456], [0.408, 1.882, 22.931], [2.936, 8.878, 23.129], [1.815, 8.727, 19.434], [9.659, 5.377, 24.518], [7.071, 3.628, 23.421], [5.656, 1.883, 22.937], [0.68, 4.758, 17.197], [2.502, 8.204, 15.522], [3.262, 7.127, 24.943], [10.712, 8.819, 20.873], [2.935, 5.378, 23.131], [4.566, 4.945, 18.893], [3.958, 6.482, 14.021], [8.954, 6.027, 12.953], [2.297, 6.706, 14.554], [7.424, 8.074, 12.37], [4.012, 8.75, 16.47], [9.169, 9.303, 17.829], [10.44, 6.871, 17.231], [8.297, 2.624, 16.36], [5.713, 2.726, 12.128], [1.493, 5.553, 15.506], [9.519, 3.704, 21.162], [9.341, 2.008, 19.222], [3.214, 2.101, 13.075], [2.623, 7.197, 19.879], [9.99, 3.349, 16.323], [0.773, 0.957, 14.269], [6.661, 9.308, 19.064], [9.556, 10.37, 20.477], [6.629, 6.983, 14.79], [5.078, 9.53, 15.438], [9.741, 0.692, 14.939], [9.05, 7.847, 16.87], [8.01, 7.236, 13.776], [1.543, 0.13, 21.266], [3.577, 9.853, 17.796], [5.423, 5.72, 14.523], [7.45, 3.849, 17.428]]}, "run_times": ["melt and quench of 2 cells with the learned potential PET-MAD, 64 runs (172 atoms): 2,213 to 8,244 s each on 4 vCPUs (AMD EPYC, Intel Xeon).", "r²SCAN relaxation, 128 runs (172 atoms): 115 to 1,035 s each on 16 vCPUs (AMD EPYC, Intel Xeon).", "HSE06 single point, 4 runs (172 atoms): 483 to 725 s each on 16 vCPUs (AMD EPYC, Intel Xeon)."]}